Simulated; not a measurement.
{"formula": "Dy5Rh2O12", "space_group": "C2/m", "property": "band gap", "method": {"name": "HSE06, without phonons or spin–orbit coupling", "program": "our DFT code", "known_error": "In our one test on a magnet of a 4d or 5d metal HSE06's gap was about 2 eV wider than the measured one, and in 44 magnetic insulators of 3d metals it missed by 0.7 eV on average."}, "notes": ["The least direct gap is taken within one spin.", "HSE06's band edges were sought on its k-mesh, at points where the ground state's bands lie at or near their edges, and where its own levels pointed to a narrower gap. So a place that symmetry doesn't fix is usually taken from those bands, and is only rough.", "Real 4f levels can lie within the gap, and absorb light below it.", "An atomic sphere holds only a third to three quarters of a 4d or 5d ion's spin.", "Coordinates of k are in the reciprocal axes of the conventional cell.", "The remaining notes are on the crystal's structure and ground state.", "Dy is calculated as trivalent, with its 4f electrons held in the core, so their moment and levels are left out. Its PAW file is pslibrary's, regenerated with an added f projector that was set by agreement with VASP.", "Without a U, r²SCAN can turn an insulating oxide or halide with moments into a metal.", "r²SCAN can give a metal moments that are too large, or that the real one lacks, and can choose the wrong order."], "caution": "Some of these results are doubtful; see the notes after them.", "values": {"band_gap_eV": 0.77, "gap_type": "indirect", "valence_top_at": "Γ", "conduction_bottom_at": "zone-boundary point k = (0.5, 0.5, 0)", "least_direct_gap_eV": 0.83, "least_direct_gap_at": "near k = (0, 0.4, 0)", "sizes_of_the_largest_moments_within_atomic_spheres_μB": {"Rh": 0.74, "O": 0.28}}, "structure": {"cell": {"a": 12.253, "b": 5.862, "c": 7.211, "beta": 107.21}, "sites": [["Dy", "2a", 0, 0, 0], ["Dy", "4i", 0.3025, 0, 0.1399], ["Dy", "4i", 0.3088, 0, 0.6701], ["Rh", "4h", 0, 0.2464, 0.5], ["O", "4i", 0.0002, 0, 0.6815], ["O", "4i", 0.4997, 0, 0.3115], ["O", "8j", 0.1525, 0.2493, 0.0741], ["O", "8j", 0.165, 0.2638, 0.5835]], "relaxed_in": "r²SCAN", "starting_structure": "a calculated one from the Alexandria database"}, "ground_state": {"method": "r²SCAN", "program": "our DFT code", "energy_above_hull_meV_per_atom": 0, "band_gap_eV": 0.0, "magnetic_order_without_4f_moments": "ferromagnetic", "kind_of_order_is_decided_in_this_method": false}, "notes_on_the_results": {"notes": ["Both edges belong to the minority spin.", "HSE06's state is the lower of two that were found with the d or f orbitals filled differently, by 1 meV per atom.", "HSE06 can hold up moments and open a false gap in a compound of a 4d or 5d metal that is really a metal, as many ruthenates and molybdates are.", "The structure was relaxed as a metal's, since r²SCAN leaves it no gap.", "The remaining notes are on the crystal's structure and ground state.", "The magnetic order is undecided, since the lowest states are too close to rank with confidence.", "The ground state leaves out spin–orbit coupling, which is strong on Rh, and can change or remove the moments, and with them the order and any gap."]}, "run_times": {"this_property": ["Our DFT code, HSE06 single point with band energies, 3 runs (19 atoms, 60 k-points, bands at 14 k-points, spin-polarised): 21 to 33 min each on 16 vCPUs (Intel Xeon), summing to 78 min.", "Our DFT code, PBEsol+U single point, 4 runs (19 atoms, 15 k-points, spin-polarised): 20 to 47 s each on 4 vCPUs (Intel Xeon), summing to 2.1 min.", "Our DFT code, PBEsol+U single point (19 atoms, 15 k-points, spin-polarised): 28 s on 16 vCPUs (Intel Xeon).", "Our DFT code, PBEsol+U search for the lowest filling of the orbitals (19 atoms, 15 k-points, spin-polarised, light settings): 4.1 min on 4 vCPUs (Intel Xeon).", "Together these used 21 vCPU-hours."]}}